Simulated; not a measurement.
{"formula": "GdCuSn", "space_group": "P6_3mc", "property": "Mössbauer parameters", "of": {"nucleus": "119Sn"}, "method": {"name": "r²SCAN", "program": "dft", "known_error": "In our tests its isomer shifts missed 27 measured ones by 0.12 mm/s on average, and its splittings were typically a quarter off, and too large for tin(II)."}, "notes": ["The parameters are for atoms at rest. Velocities are for the γ ray of 23.87 keV. The splitting has the sign of eQVzz, for the excited level's tabulated quadrupole moment Q of −132 mb (Stone, IAEA, INDC(NDS)-0833, 2021).", "The hyperfine field rests on the calculated magnetic order, leaves out its orbital and dipolar parts, and isn't given as a value. At Sb in Pd₂MnSb it was 15% too large (Phys. Rev. C 13, OSTI 7362589).", "The isomer shift is against CaSnO₃ or SnO₂, from the density at the nucleus by a straight line that is fitted to the measured shifts of 27 sites. How well it ranks similar crystals hasn't been tested.", "Spin–orbit coupling is left out, which can move the gradients at and beside Gd and Sn. In our tests it moved some heavy elements' by next to nothing, and Bi's in Bi₂Se₃ by over half.", "The gradients are those of the magnetic state, whose order, uneven filling of the orbitals or slight distortion can give a site a gradient or an asymmetry that the structure's symmetry forbids.", "The remaining notes are on the crystal's structure and ground state.", "A real form can lie above another if it is made at high pressure or temperature. DFT can also misrank two forms, as r²SCAN puts rutile above anatase, and hcp Co above bcc.", "r²SCAN can choose the wrong magnetic order in a metal."], "structure": {"cell": {"a": 4.539, "c": 7.38}, "sites": [["Gd", "2a", 0, 0, 0], ["Cu", "2b", "1/3", "2/3", 0.1818], ["Sn", "2b", "1/3", "2/3", 0.7688]], "relaxed_in": "r²SCAN", "starting_structure": "a calculated one from the Materials Project"}, "values": {"sites": {"Sn": {"isomer_shift_mm_per_s": 1.7, "quadrupole_splitting_mm_per_s": -0.65, "Vzz_1e21_V_per_m2": 7.79, "asymmetry": 0.02, "Vzz_axis": "along c", "contact_hyperfine_field_T": null}}}, "ground_state": {"method": "r²SCAN", "program": "dft", "energy_above_hull_meV_per_atom": 6, "magnetic_order": "antiferromagnetic"}, "notes_on_the_results": {"notes": ["At Sn the calculation gives a contact hyperfine field of size 4.8 T.", "By Löwdin's projections, Sn's valence shell holds 1.37 s and 3.34 p electrons, of which the p orbital along the axis of Vzz holds 1.06 electrons, and the two across it 1.14 each on average. These counts move charge from anions to cations, so they compare only between sites with like neighbours, and to about 0.03 electron. In our tests an imbalance of under 0.2 electron followed the gradient poorly. In a few test crystals an s electron was worth about +3.6 mm/s of shift, and a p electron −0.4.", "The remaining notes are on the crystal's structure and ground state.", "The crystal lies 6 meV per atom above another structure of this formula, one built by analogy with a form of GdAuSn, in space group F-43m."]}, "run_times": {"this_property": ["r²SCAN single point with electric field gradients, 2 runs (12 atoms, spin-polarised): 66 s (320 k-points) and 87 s (672 k-points) on 16 vCPUs (AMD EPYC).", "r²SCAN single point (12 atoms, 504 k-points, spin-polarised): 3.1 min on 16 vCPUs (Intel Xeon).", "Together these used 91 vCPU-minutes."]}}